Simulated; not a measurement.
{"formula": "Ca6PdAg5", "space_group": "Cmmm", "property": "electric field gradients and quadrupole couplings", "method": {"name": "r²SCAN", "program": "our DFT code", "known_error": "In our tests on 74 crystals, 83 quadrupole couplings of various elements lay typically 10% from the measured ones, and within 25% four times in five, though small ones can be far off."}, "notes": ["The gradients are for atoms at rest. Vzz is the tensor's principal value of largest size. A coupling is the size of eQVzz/h, for the isotope's tabulated quadrupole moment Q (Stone, IAEA, INDC(NDS)-0833, 2021). A site's number counts its element's sites in the structure's order.", "The gradient at Pd is what is left of large parts that cancel. In our repeats of gradients over 0.3 × 10²¹ V/m² that passed our other checks, our DFT code's and VASP's sizes differed by over a quarter at 3 of 36 sites of Pd and 12 of 55 of Pt."], "caution": "Some of these results are doubtful; see the notes after them.", "values": {"sites": {"Ca1": {"Vzz_1e21_V_per_m2": 0.38, "asymmetry": 0.61, "Vzz_axis": "along b", "isotope": "43Ca", "quadrupole_coupling_size_MHz": 0.372, "highest_NQR_line_MHz": 0.077}, "Ca2": {"Vzz_1e21_V_per_m2": -0.31, "asymmetry": 0.02, "Vzz_axis": "along its bonds to Ag and Pd", "isotope": "43Ca", "quadrupole_coupling_size_MHz": 0.303, "highest_NQR_line_MHz": 0.065}, "Pd": {"Vzz_1e21_V_per_m2": -0.42, "asymmetry": 0.67, "isotope": "105Pd", "quadrupole_coupling_size_MHz": 6.77, "highest_NQR_line_MHz": 1.89}, "Ag1": {"Vzz_1e21_V_per_m2": -1.32, "asymmetry": 0.24}, "Ag2": {"Vzz_1e21_V_per_m2": null}, "Ag3": {"Vzz_1e21_V_per_m2": null}}}, "structure": {"cell": {"a": 5.174, "b": 15.496, "c": 7.306}, "sites": [["Ca", "4k", 0, 0, 0.2424], ["Ca", "8n", 0, 0.3373, 0.2465], ["Pd", "2b", 0.5, 0, 0], ["Ag", "2c", 0.5, 0, 0.5], ["Ag", "4i", 0, 0.1699, 0], ["Ag", "4j", 0, 0.1682, 0.5]], "relaxed_in": "r²SCAN", "starting_structure": "a calculated one from the Alexandria database"}, "ground_state": {"method": "r²SCAN", "program": "our DFT code", "energy_above_hull_meV_per_atom": 32, "magnetic_order": "none"}, "notes_on_the_results": {"notes": ["In 10²¹ V/m², Vzz comes out as −0.66 (asymmetry 0.11) at Ag2 and +0.32 (asymmetry 0.37) at Ag3. That isn't given as a value, since it changes much with the k-points.", "At Ca1, a coarser mesh of k-points changes the gradient by 9%.", "At Pd and Ag1, a coarser mesh of k-points may change the gradient by up to a quarter, or by 0.04 × 10²¹ V/m² where it is small."]}, "run_times": {"this_property": ["Our DFT code, r²SCAN single point with electric field gradients, 2 runs (12 atoms): 11 s (320 k-points) and 18 s (648 k-points) on 16 vCPUs (AMD EPYC)."]}}